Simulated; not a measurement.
{"formula": "Ca2HfO4", "space_group": "Pbam", "property": "point defect", "of": {"defect": "Ca vacancy"}, "method": {"name": "HSE06 supercell at one k-point, with the atoms held where r²SCAN left them after a search in PBEsol, and corrected for its size", "program": "VASP 6.6.1, with our DFT code for the band gap and the permittivities, and pydefect 0.10.1 for the correction", "known_error": "This sort of defect wasn't checked systematically, but donors' levels deeper than 0.1 eV were 0.3 eV from measured ones on average, and anion vacancies' 0.5 eV; it binds localised holes less deeply than our study in r²SCAN, by up to 2 eV in the widest gaps."}, "notes": ["Charges from +2 to −2 were calculated, in a supercell of 84 atoms whose images lie 11.3 Å apart. There, at one mean-value k-point, away from Γ, VASP relaxed 40 defect structures with PBEsol, and then, with r²SCAN, the best at each charge that the defect held. A relaxation stops, often at its first step in the second functional, once it is predicted to gain under 4 meV more in the first or 8 meV in the second, and that gain is counted. One that runs out of steps may have up to 50 meV left. The size correction (after Kumagai and Oba) uses a static permittivity of 12 to 23 by axis.", "At a charge of 0 or above, the vacancy's holes can bond the anions around it in many ways. So further starting structures brought those anions together, or moved one towards the empty site. The most promising new structures, if any, were also relaxed in r²SCAN, and count where it finds them clearly lower. A still lower one isn't ruled out.", "Only the nearest neighbours are listed, so longer bonds may be left out.", "The remaining notes are on the crystal's structure and ground state.", "The gap in r²SCAN is typically 20 to 30% too narrow, by our tests."], "caution": "Some of these results are doubtful; see the notes after them.", "structure": {"cell": {"a": 5.709, "b": 9.847, "c": 3.263}, "sites": [["Ca", "4g", 0.0668, 0.3195, 0], ["Hf", "2b", 0, 0, 0.5], ["O", "4g", 0.2278, 0.0444, 0], ["O", "4h", 0.1378, 0.8065, 0.5]], "relaxed_in": "r²SCAN", "starting_structure": "a calculated one from the Materials Project"}, "values": {"host_band_gap_eV": 5.47, "stable_charges": null, "transition_levels": [{"charges": "+2/+1", "above_valence_band_eV": 0.69, "below_conduction_band_eV": 4.78}, {"charges": "+1/-2", "above_valence_band_eV": null, "below_conduction_band_eV": null}]}, "ground_state": {"method": "r²SCAN", "program": "our DFT code", "energy_above_hull_meV_per_atom": 3, "magnetic_order": "none"}, "notes_on_the_results": {"notes": ["VASP then ran HSE06 on five of the defect's structures and on the perfect cell, with the atoms held. Those are the states that were stable in r²SCAN or might become so, and the hybrid hasn't tested any other charge. The valence-band top is the perfect cell's highest level, moved by r²SCAN's step from its k-point to the true top, and the gap of 5.5 eV is HSE06's by our DFT code. These values leave out spin–orbit coupling, which hardly changes the ground state's gap.", "The study in r²SCAN has these doubts. The closed shell at a charge of 0 came out unstable beside a stable open one, from whose structure it wasn't started. So a lower form or spin of it may have been missed, and its energy and levels aren't settled. By this method a hole also traps itself in the perfect crystal, by 0.45 eV, so no more than the rest of its depth binds it to the defect. The hybrid ran only on its structures, so a level beside a charge of 0 isn't settled here either.", "As the Fermi level rises through the gap, the defect's charge seems to go from +2 to +1, then −2. (+2/+1) lies 0.69 eV above the valence-band top and 4.78 eV below the conduction-band bottom. (+1/−2) isn't settled, and came out 0.89 eV above the valence-band top and 4.58 eV below the conduction-band bottom. It takes more than one electron at once, but there the charge 0 lies 0.06 eV higher and −1 lies 0.10 eV higher, so near that a negative U isn't shown.", "Counting from the valence-band top, the study from r²SCAN's energies, in the same gap, has (+2/+1) at 0.57 eV; (+1/−1) unsettled at 0.59 eV; (−1/−2) at 1.25 eV. That study's energy at a charge of −1 isn't plain r²SCAN's, whose self-interaction tends to spread a carrier. The trapped hole's energy is taken from its orbital, as calculated in the same structure without that carrier. Not all of that study's levels are settled.", "At a charge of −2, its 7 nearest O (at first 2.35 to 2.86 Å away) move about 0.15 Å outwards. At a charge of +1, with one unpaired electron and 91% of the atoms' spin on two O, one O atom nearby moves 1.8 Å, and then has 1 O at 1.36 Å. At a charge of +2, one O atom nearby moves 2.1 Å, into the empty site, and then has 2 O at 1.50 Å.", "At a charge of +1, HSE06 leaves a force of 1.2 eV/Å, net of any in the perfect cell, on an atom, so that state might gain up to some tenths of an eV by relaxing. With self-interaction taken out, the study in r²SCAN traps a hole 1.25 eV from the valence-band top, at a charge of −1. Methods can differ by half an eV or more on such a carrier, even on one structure.", "In the study in r²SCAN, the last hole at a charge of +2 is bound hardly more deeply, if at all, than one that traps itself in the perfect crystal, which gains 0.45 eV with its self-interaction avoided. So it may belong or pass to the host, and that charge may not be stable. HSE06 often makes so wide a gap too narrow, by a few tenths of an eV or, in the widest, by over 2 eV, so levels may lie further from one edge or both than is given, and one just inside the true gap may be missed.", "The remaining notes are on the crystal's structure and ground state.", "Learned potentials relaxed some other structures of this formula and put them higher, and DFT didn't calculate them, so one may still be lower."]}, "run_times": {"this_property": ["Our DFT code, r²SCAN single point (14 atoms, 60 k-points): 6 s on 4 vCPUs (AMD EPYC).", "Our DFT code, HSE06 single point with band energies (14 atoms, 30 k-points, bands at 2 k-points): 39 s on 16 vCPUs (AMD EPYC).", "Our DFT code, r²SCAN single point with band energies (14 atoms, 135 k-points, bands at 4 k-points): 11 s on 4 vCPUs (AMD EPYC).", "Our DFT code, r²SCAN DFPT Γ-point phonons, permittivity and Born charges with their ground state (14 atoms, 60 k-points, further k-points of its own for the field's response): 1.9 min on 4 vCPUs (Intel Xeon 6975P-C).", "pydefect, finite-size charge corrections, 39 runs: 2 to 5 s each on 4 vCPUs, summing to 1.7 min.", "Its runs, timed or not, include those on the perfect crystal, and the semilocal search for the defect's structures."]}}